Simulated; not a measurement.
{"formula": "NaPb2AcSe4", "space_group": "I4/mmm", "property": "relaxed structure and formation energy", "method": {"name": "r²SCAN+rVV10", "program": "dft", "known_error": "On compounds with a large volume per atom in our tests, it missed measured formation enthalpies by 0.06 eV per atom and volumes by 1.7% on average."}, "notes": ["A learned potential took the relaxation's first steps, and DFT finished it. No distortion of lower symmetry was looked for, except any that an order of spins or orbitals brings, so the crystal may be unstable against one.", "The values with spin–orbit coupling rest on a further run, with no atom moved. All the others leave it out. In our tests on four compounds of Pb, formation energies lay 0.12 eV per atom below measured enthalpies on average without the coupling, and 0.03 below with it.", "The hull is built from a list of measured and predicted phases of these elements, in the same method. Most of those were relaxed by a learned potential and then loosely by DFT, which in a few left the potential's cell as it was.", "Without spin–orbit coupling, which lowers free atoms of Tl, Pb, Bi and Po, the cohesive energy is too high.", "A label such as Se1 counts that element's sites, in the structure's order.", "The formation energy is relative to bcc Na, fcc Pb, fcc Ac and trigonal Se.", "Our list of phases has no other structure of this formula, so none was compared.", "Actinium has no stable isotope, so this crystal is radioactive.", "Its two gaps alone don't show whether spin–orbit coupling has inverted the bands.", "Without spin–orbit coupling, the gap in r²SCAN+rVV10 of a compound of Pb, Bi or Po can be far wider than the real one, as it is in PbTe and Bi₂Te₃.", "With spin–orbit coupling a gap in r²SCAN+rVV10 is usually too narrow, unless the bands are inverted, so it needn't be nearer the real one than the gap without."], "structure": {"cell": {"a": 6.166, "c": 12.335}, "sites": [["Na", "2a", 0, 0, 0], ["Pb", "4d", 0, 0.5, 0.25], ["Ac", "2b", 0, 0, 0.5], ["Se", "4c", 0, 0.5, 0], ["Se", "4e", 0, 0, 0.2486]], "relaxed_in": "r²SCAN+rVV10", "before_relaxation": {"source": "a calculated one from the Alexandria database", "space_group": "I4/mmm", "cell": {"a": 6.217, "c": 12.476}, "sites": [["Na", "2a", 0, 0, 0], ["Pb", "4d", 0, 0.5, 0.25], ["Ac", "2b", 0, 0, 0.5], ["Se", "4c", 0, 0.5, 0], ["Se", "4e", 0, 0, 0.2508]]}}, "values": {"formation_energy_eV_per_atom": -1.343, "energy_above_hull_meV_per_atom": 0, "cohesive_energy_eV_per_atom": 4.09, "band_gap_eV": 1.09, "gap_is_direct": true, "least_direct_gap_eV": 1.09, "density_g_per_cm3": 6.94, "volume_Å3_per_atom": 29.31, "magnetic_order": "none", "formation_energy_with_spin_orbit_eV_per_atom": -1.286, "band_gap_with_spin_orbit_eV": 0.34, "least_direct_gap_with_spin_orbit_eV": 0.34, "dimensions_of_bonding": 3, "is_polar": false, "nearest_neighbours_Å": {"Na–Se": 3.07, "Ac–Se": 3.08, "Pb–Se": 3.08}, "neighbours": {"Na": "6 Se (2 at 3.07 and 4 at 3.08 Å) [NaSe₆ octahedron]", "Pb": "6 Se at 3.08 Å [PbSe₆ octahedron]", "Ac": "6 Se (4 at 3.08 and 2 at 3.10 Å) [AcSe₆ octahedron]", "Se1": "2 Na at 3.08 Å, 2 Ac at 3.08 Å and 2 Pb at 3.08 Å", "Se2": "1 Na at 3.07 Å, 4 Pb at 3.08 Å and 1 Ac at 3.10 Å"}, "lowest_mixture_of_other_formulas": [{"formula": "PbSe", "space_group": "Fm-3m", "share_of_atoms": 0.5, "formation_energy_eV_per_atom": -0.669, "structure_is_from": "the Materials Project"}, {"formula": "NaAcSe2", "space_group": "R-3m", "share_of_atoms": 0.5, "formation_energy_eV_per_atom": -2.0, "structure_is_by_analogy": true}], "energy_above_that_mixture_meV_per_atom": -9}, "notes_on_the_results": {"notes": ["Through its 6 Se, Na shares edges with 8 Pb and 4 Ac, and corners with 4 Na (Na–Se–Na 180°) and 2 Ac. Through its 6 Se, Pb shares edges with 4 Na, 4 Pb and 4 Ac, and corners with 6 Pb (Pb–Se–Pb 179 to 180°). Through its 6 Se, Ac shares edges with 4 Na and 8 Pb, and corners with 2 Na and 4 Ac (Ac–Se–Ac 180°).", "No moments survive from a start with parallel spins.", "The band gap is direct, at the zone-boundary point k = (0.5, 0.5, 0). Here k is in the reciprocal axes of the conventional cell."]}, "run_times": {"relaxation_and_ground_state": ["The learned potential PET-MAD, first guess at the structure, which DFT may not use (8 atoms): 12 s on 4 vCPUs (AMD EPYC).", "r²SCAN+rVV10 single point, 3 runs (8 atoms): from 31 s (32 k-points) to 62 s (36 k-points, spin-polarised) on 4 vCPUs (Intel Xeon), summing to 2.4 min.", "r²SCAN+rVV10 relaxation (8 atoms, 36 k-points, 5 steps): 2.1 min on 4 vCPUs (Intel Xeon).", "r²SCAN+rVV10 relaxation (8 atoms, 200 k-points, 4 steps): 33 s on 16 vCPUs (Intel Xeon).", "r²SCAN+rVV10 single point with band energies, 3 runs (8 atoms, 36 k-points): from 38 s (bands at 22 k-points) to 48 s (bands at 50 k-points) on 4 vCPUs (Intel Xeon), summing to 2.2 min.", "r²SCAN+rVV10+SOC single point with band energies, 2 runs (8 atoms, 32 k-points): 44 s (bands at 8 k-points) and 44 s (with a search for the band edges over many further k-points) on 16 vCPUs.", "Together these used 60 vCPU-minutes."]}}